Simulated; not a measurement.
{"formula": "GdPSe2S2", "space_group": "P-1", "property": "magnetic ground state among collinear orders", "method": {"name": "r²SCAN+rVV10", "program": "dft", "known_error": "On compounds whose moments are Gd's in our tests, it told rightly whether a magnet has a net moment or is an antiferromagnet in 74 of 88, and gave a net moment to 14 of the 68 antiferromagnets. Its competing phases and elements may have used any of our builds. Put on one zero, their energies agreed within 0.13 meV per atom in nine of ten, but about one magnetic run in fifty ended in another state."}, "notes": ["The moments are spins alone, and a site's is that within a sphere whose radius is about 0.4 of its atom's shortest bond.", "The gap in r²SCAN+rVV10 is typically 20 to 30% too narrow, by our tests."], "caution": "Some of these results are doubtful; see the notes after them.", "structure": {"cell": {"a": 6.501, "b": 6.52, "c": 7.09, "alpha": 86.7, "beta": 89.6, "gamma": 89.03}, "sites": [["Gd", "2i", 0.2427, 0.2049, 0.0618], ["P", "2i", 0.2496, 0.7056, 0.2094], ["Se", "2i", 0.2462, 0.6353, 0.9048], ["Se", "2i", 0.2524, 0.4323, 0.395], ["S", "2i", -0.001, 0.1014, 0.7488], ["S", "2i", 0.4946, 0.8955, 0.2467]], "relaxed_in": "r²SCAN+rVV10", "starting_structure": "a calculated one from the Open Quantum Materials Database"}, "values": {"magnetic_order": "antiferromagnetic", "kind_of_order_is_decided_in_this_method": false, "net_moment_μB_per_formula_unit": 0.0, "site_moments_μB": {"Gd": [6.99, -6.99]}, "list_of_orders": [{"order": "spins opposed in all of the Gd–Gd pairs at 4.30 Å, none at 4.36 Å, all at 6.50 Å and all at 7.09 Å", "energy_meV_per_magnetic_atom": -0.4}, {"order": "spins opposed in all of the Gd–Gd pairs at 4.30 Å, none at 4.36 Å, all at 6.50 Å and none at 7.09 Å", "energy_meV_per_magnetic_atom": -0.4}, {"order": "the ground state's order (spins opposed in all of the Gd–Gd pairs at 4.30 Å, all at 4.36 Å, none at 6.50 Å and none at 7.09 Å)", "energy_meV_per_magnetic_atom": -0.4}, {"order": "spins opposed in all of the Gd–Gd pairs at 4.30 Å, all at 4.36 Å, none at 6.50 Å and all at 7.09 Å", "energy_meV_per_magnetic_atom": -0.4}, {"order": "parallel spins", "energy_meV_per_magnetic_atom": 0}]}, "ground_state": {"method": "r²SCAN+rVV10", "program": "dft", "energy_above_hull_meV_per_atom": 9}, "notes_on_the_results": {"notes": ["By their coarse meshes of k-points, the list's energies can be several meV off.", "The lowest orders that were compared lie within 1 meV per magnetic atom of each other, so in this method the crystal would order only below about 10 K, if at all, unless other pairs of spins couple more strongly.", "The magnetic order is undecided, since the lowest states are too close to rank with confidence. One of them has a net moment of 7.0 μB per formula unit, and the values are for another. Spins are opposed in all of the Gd–Gd pairs at 4.30 Å and in all at 4.36 Å. The spins form alternating (100) layers, 3.2 to 3.3 Å apart. The pairs that Se bridges at over 140° are Gd–Se–Gd at 6.50 Å (143°), all parallel.", "This is the lowest state found from 21 collinear starts. The list's distances and energies, per Gd, are from rougher runs with fewer k-points, on the structure relaxed from parallel spins. With the full k-points, and relaxed only where that promised a gain, this state lies 0.4 meV per Gd below parallel spins. Relaxing this order promised next to no gain, so its structure is the one to which the parallel start relaxed. The gap depends on the order: in r²SCAN+rVV10 and on the same k-points, another state, with a net moment of 7.0 μB per formula unit, has a gap that is 0.12 eV narrower. The list leaves out further states, from −0.3 up."]}}